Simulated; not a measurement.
{"series": "Ions by the loss of Cl from TaClBrₙ, in the gas", "what_changes": "the number of Br ligands, n", "about": "These values are gathered from the members' own records, and the series may have further members that aren't given here. A pair of members is compared in the methods that have both. The methods disagree on it if two put it in opposite orders, each by more than any stated margin, and it's otherwise too close to tell if one is within that margin. Signs are counted likewise. A percentage is null where the mean size is within the margin. Agreement between methods doesn't show that they're right.", "quantities": [{"quantity": "the threshold at 0 K of dissociative attachment, with the electron on what is lost, in eV", "methods_and_checks": ["A threshold is the least energy that an electron has to bring for the parts at rest, with no barrier or resonance calculated, and a negative one means that the step gives out energy. Single points in PySCF, in a triple-zeta basis with diffuse functions (quadruple zeta for CCSD(T)), on ωB97X-D3(BJ) structures, with a shared spin–orbit shift and, unless the value is vertical, zero-point energy. A member may never have been made. Each ion has the lowest form that any start reached. Other isomers weren't searched for, and may lie lower. Thresholds of attachment aren't checked against measurements."], "members": [{"member": "e⁻ + TaCl → Ta + Cl⁻", "note": "The methods disagree on the spin of TaCl: the quintet is lower in PBE0-D3(BJ) and r²SCAN-D4, by up to 0.22 eV. The relaxed TaCl is taken as the triplet in every method. In the reference determinant of B2GP-PLYP-D3(BJ), TaCl is a mixture of spins (⟨S²⟩ is 2.36, against 2.00 for a pure triplet), which makes B2GP-PLYP-D3(BJ) less sure. Its own record has more doubts.", "ωB97M-V": 0.7, "PBE0-D3(BJ)": 0.81, "r²SCAN-D4": 0.87, "B2GP-PLYP-D3(BJ)": 0.75, "CCSD(T)": 0.76}, {"member": "e⁻ + TaClBr → TaBr + Cl⁻", "note": "The methods disagree on the spin of TaClBr: the doublet is lower in ωB97M-V, by up to 0.02 eV. The relaxed TaClBr is taken as the quartet in every method. The methods disagree on the spin of TaBr: the quintet is lower in PBE0-D3(BJ) and r²SCAN-D4, by up to 0.28 eV. The relaxed TaBr is taken as the triplet in every method. Its own record has more doubts.", "ωB97M-V": 1.37, "PBE0-D3(BJ)": 1.79, "r²SCAN-D4": 1.91, "B2GP-PLYP-D3(BJ)": 1.68, "CCSD(T)": 1.53}, {"member": "e⁻ + TaClBr2 → TaBr2 + Cl⁻", "note": "The methods disagree on the spin of TaClBr2: the singlet is lower in ωB97M-V, by up to 0.02 eV. The relaxed TaClBr2 is taken as the triplet in every method. The doublet of TaBr2 lies too close to its quartet to be sure of its spin.", "ωB97M-V": 1.22, "PBE0-D3(BJ)": 1.21, "r²SCAN-D4": 1.25, "B2GP-PLYP-D3(BJ)": 1.26, "CCSD(T)": 1.15}, {"member": "e⁻ + TaClBr3 → TaBr3 + Cl⁻", "note": "The singlet of TaBr3 lies too close to its triplet to be sure of its spin.", "ωB97M-V": 0.88, "PBE0-D3(BJ)": 0.96, "r²SCAN-D4": 0.99, "B2GP-PLYP-D3(BJ)": 1.07, "CCSD(T)": 0.91}, {"member": "e⁻ + TaClBr4 → TaBr4 + Cl⁻", "ωB97M-V": -0.19, "PBE0-D3(BJ)": 0.02, "r²SCAN-D4": 0.1, "B2GP-PLYP-D3(BJ)": 0.15, "CCSD(T)": -0.04}], "agreement": {"margin": 0.05, "all methods": {"on_each_member's_sign": {"agree": 4, "disagree": 1}, "on_each_pair's_order": {"agree": 10, "disagree": 0}}, "PBE0-D3(BJ) against ωB97M-V": {"on_each_member's_sign": {"agree": 4, "disagree": 0, "too_close_to_tell": 1}, "on_each_pair's_order": {"agree": 10, "disagree": 0}, "mean_difference": 0.162, "mean_absolute_difference_as_percent_of_the_mean_size": 19.0, "mean_absolute_difference_in_changes_between_members_as_percent_of_their_mean_size": 27.2}, "r²SCAN-D4 against ωB97M-V": {"on_each_member's_sign": {"agree": 4, "disagree": 1}, "on_each_pair's_order": {"agree": 10, "disagree": 0}, "mean_difference": 0.228, "mean_absolute_difference_as_percent_of_the_mean_size": 26.1, "mean_absolute_difference_in_changes_between_members_as_percent_of_their_mean_size": 33.0}, "B2GP-PLYP-D3(BJ) against ωB97M-V": {"on_each_member's_sign": {"agree": 4, "disagree": 1}, "on_each_pair's_order": {"agree": 10, "disagree": 0}, "mean_difference": 0.186, "mean_absolute_difference_as_percent_of_the_mean_size": 21.3, "mean_absolute_difference_in_changes_between_members_as_percent_of_their_mean_size": 23.6}, "CCSD(T) against ωB97M-V": {"on_each_member's_sign": {"agree": 4, "disagree": 0, "too_close_to_tell": 1}, "on_each_pair's_order": {"agree": 10, "disagree": 0}, "mean_difference": 0.066, "mean_absolute_difference_as_percent_of_the_mean_size": 10.8, "mean_absolute_difference_in_changes_between_members_as_percent_of_their_mean_size": 15.9}}}, {"quantity": "the threshold at 0 K of dissociative ionisation, in eV", "methods_and_checks": ["A threshold is the least energy that an electron has to bring for the parts at rest, with no barrier or resonance calculated, and a negative one means that the step gives out energy. Single points in PySCF, in a triple-zeta basis with diffuse functions (quadruple zeta for CCSD(T)), on ωB97X-D3(BJ) structures, with a shared spin–orbit shift and, unless the value is vertical, zero-point energy. A member may never have been made. Each ion has the lowest form that any start reached. Other isomers weren't searched for, and may lie lower. The check that follows covers only the members that are marked as within it. On 16 measured thresholds of dissociative ionisation (of halomethanes, three hydrides and three carbonyls), ωB97M-V is off by a mean of 0.25 eV (2.1%), which passes the limit of 3% that was set beforehand, as do its trends."], "members": [{"member": "e⁻ + TaCl → Ta⁺ + Cl + 2 e⁻", "note": "The methods disagree on the spin of TaCl: the quintet is lower in PBE0-D3(BJ) and r²SCAN-D4, by up to 0.22 eV. The relaxed TaCl is taken as the triplet in every method. The spin–orbit shift, which is only rough for a transition metal's ions, is 0.16 eV for this value. Its own record has more doubts.", "ωB97M-V": 11.99, "PBE0-D3(BJ)": 11.72, "r²SCAN-D4": 11.69, "B2GP-PLYP-D3(BJ)": 11.87, "CCSD(T)": 11.92}, {"member": "e⁻ + TaClBr → TaBr⁺ + Cl + 2 e⁻", "note": "The methods disagree on the spin of TaClBr: the doublet is lower in ωB97M-V, by up to 0.02 eV. The relaxed TaClBr is taken as the quartet in every method.", "ωB97M-V": 12.47, "PBE0-D3(BJ)": 12.46, "r²SCAN-D4": 12.52, "B2GP-PLYP-D3(BJ)": 12.48, "CCSD(T)": 12.5}, {"member": "e⁻ + TaClBr2 → TaBr2⁺ + Cl + 2 e⁻", "note": "The methods disagree on the spin of TaClBr2: the singlet is lower in ωB97M-V, by up to 0.02 eV. The relaxed TaClBr2 is taken as the triplet in every method.", "ωB97M-V": 12.39, "PBE0-D3(BJ)": 12.31, "r²SCAN-D4": 12.34, "B2GP-PLYP-D3(BJ)": 12.27, "CCSD(T)": 12.33}, {"member": "e⁻ + TaClBr4 → TaBr4⁺ + Cl + 2 e⁻", "ωB97M-V": 10.46, "PBE0-D3(BJ)": 10.42, "r²SCAN-D4": 10.44, "B2GP-PLYP-D3(BJ)": 10.37, "CCSD(T)": 10.36}], "agreement": {"margin": 0.05, "all methods": {"on_each_member's_sign": {"agree": 4, "disagree": 0}, "on_each_pair's_order": {"agree": 6, "disagree": 0}}, "PBE0-D3(BJ) against ωB97M-V": {"on_each_member's_sign": {"agree": 4, "disagree": 0}, "on_each_pair's_order": {"agree": 6, "disagree": 0}, "mean_difference": -0.1, "mean_absolute_difference_as_percent_of_the_mean_size": 0.8, "mean_absolute_difference_in_changes_between_members_as_percent_of_their_mean_size": 12.8}, "r²SCAN-D4 against ωB97M-V": {"on_each_member's_sign": {"agree": 4, "disagree": 0}, "on_each_pair's_order": {"agree": 6, "disagree": 0}, "mean_difference": -0.08, "mean_absolute_difference_as_percent_of_the_mean_size": 0.9, "mean_absolute_difference_in_changes_between_members_as_percent_of_their_mean_size": 16.8}, "B2GP-PLYP-D3(BJ) against ωB97M-V": {"on_each_member's_sign": {"agree": 4, "disagree": 0}, "on_each_pair's_order": {"agree": 6, "disagree": 0}, "mean_difference": -0.08, "mean_absolute_difference_as_percent_of_the_mean_size": 0.7, "mean_absolute_difference_in_changes_between_members_as_percent_of_their_mean_size": 6.5}, "CCSD(T) against ωB97M-V": {"on_each_member's_sign": {"agree": 4, "disagree": 0}, "on_each_pair's_order": {"agree": 6, "disagree": 0}, "mean_difference": -0.05, "mean_absolute_difference_as_percent_of_the_mean_size": 0.5, "mean_absolute_difference_in_changes_between_members_as_percent_of_their_mean_size": 6.2}}}, {"quantity": "the threshold at 0 K of dissociative attachment, with the electron on what remains, in eV", "methods_and_checks": ["A threshold is the least energy that an electron has to bring for the parts at rest, with no barrier or resonance calculated, and a negative one means that the step gives out energy. Single points in PySCF, in a triple-zeta basis with diffuse functions (quadruple zeta for CCSD(T)), on ωB97X-D3(BJ) structures, with a shared spin–orbit shift and, unless the value is vertical, zero-point energy. A member may never have been made. Each ion has the lowest form that any start reached. Other isomers weren't searched for, and may lie lower. Thresholds of attachment aren't checked against measurements."], "members": [{"member": "e⁻ + TaCl → Ta⁻ + Cl", "note": "The methods disagree on the spin of TaCl: the quintet is lower in PBE0-D3(BJ) and r²SCAN-D4, by up to 0.22 eV. The relaxed TaCl is taken as the triplet in every method. The spin–orbit shift, which is only rough for a transition metal's ions, is 0.26 eV for this value. Its own record has more doubts.", "ωB97M-V": 4.5, "PBE0-D3(BJ)": 4.19, "r²SCAN-D4": 4.22, "B2GP-PLYP-D3(BJ)": 4.47, "CCSD(T)": 4.31}, {"member": "e⁻ + TaClBr → TaBr⁻ + Cl", "note": "The methods disagree on the spin of TaClBr: the doublet is lower in ωB97M-V, by up to 0.02 eV. The relaxed TaClBr is taken as the quartet in every method. The spin–orbit shift, which is only rough for a transition metal's ions, is 0.39 eV for this value.", "ωB97M-V": 3.67, "PBE0-D3(BJ)": 3.94, "r²SCAN-D4": 4.09, "B2GP-PLYP-D3(BJ)": 3.88, "CCSD(T)": 3.74}, {"member": "e⁻ + TaClBr2 → TaBr2⁻ + Cl", "note": "The methods disagree on the spin of TaClBr2: the singlet is lower in ωB97M-V, by up to 0.02 eV. The relaxed TaClBr2 is taken as the triplet in every method. The methods disagree on the spin of TaBr2⁻: the singlet is lower in r²SCAN-D4, by up to 0.07 eV. The relaxed TaBr2⁻ is taken as the triplet in every method.", "ωB97M-V": 2.92, "PBE0-D3(BJ)": 3.21, "r²SCAN-D4": 3.43, "B2GP-PLYP-D3(BJ)": 3.04, "CCSD(T)": 2.89}, {"member": "e⁻ + TaClBr4 → TaBr4⁻ + Cl", "ωB97M-V": 1.18, "PBE0-D3(BJ)": 1.49, "r²SCAN-D4": 1.69, "B2GP-PLYP-D3(BJ)": 1.69, "CCSD(T)": 1.37}], "agreement": {"margin": 0.05, "all methods": {"on_each_member's_sign": {"agree": 4, "disagree": 0}, "on_each_pair's_order": {"agree": 6, "disagree": 0}}, "PBE0-D3(BJ) against ωB97M-V": {"on_each_member's_sign": {"agree": 4, "disagree": 0}, "on_each_pair's_order": {"agree": 6, "disagree": 0}, "mean_difference": 0.14, "mean_absolute_difference_as_percent_of_the_mean_size": 9.6, "mean_absolute_difference_in_changes_between_members_as_percent_of_their_mean_size": 17.6}, "r²SCAN-D4 against ωB97M-V": {"on_each_member's_sign": {"agree": 4, "disagree": 0}, "on_each_pair's_order": {"agree": 6, "disagree": 0}, "mean_difference": 0.29, "mean_absolute_difference_as_percent_of_the_mean_size": 14.0, "mean_absolute_difference_in_changes_between_members_as_percent_of_their_mean_size": 23.0}, "B2GP-PLYP-D3(BJ) against ωB97M-V": {"on_each_member's_sign": {"agree": 4, "disagree": 0}, "on_each_pair's_order": {"agree": 6, "disagree": 0}, "mean_difference": 0.202, "mean_absolute_difference_as_percent_of_the_mean_size": 7.1, "mean_absolute_difference_in_changes_between_members_as_percent_of_their_mean_size": 16.0}, "CCSD(T) against ωB97M-V": {"on_each_member's_sign": {"agree": 4, "disagree": 0}, "on_each_pair's_order": {"agree": 6, "disagree": 0}, "mean_difference": 0.01, "mean_absolute_difference_as_percent_of_the_mean_size": 3.9, "mean_absolute_difference_in_changes_between_members_as_percent_of_their_mean_size": 11.6}}}]}